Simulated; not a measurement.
{"formula": "RbTiIO6", "space_group": "P312", "property": "electric field gradients and quadrupole couplings", "method": {"name": "r²SCAN", "program": "dft", "known_error": "In our tests on 74 crystals, 83 quadrupole couplings of various elements lay typically 10% from the measured ones, and within 25% four times in five, though small ones can be far off."}, "notes": ["The gradients are for atoms at rest. Vzz is the tensor's principal value of largest size. A coupling is the size of eQVzz/h, for the isotope's tabulated quadrupole moment Q (Stone, IAEA, INDC(NDS)-0833, 2021).", "Spin–orbit coupling is left out, which can move the gradients at and beside I. In our tests it moved some heavy elements' by next to nothing, and Bi's in Bi₂Se₃ by over half.", "The remaining notes are on the crystal's structure and ground state.", "The gap in r²SCAN is typically 20 to 30% too narrow, by our tests."], "structure": {"cell": {"a": 5.178, "c": 6.319}, "sites": [["Rb", "1a", 0, 0, 0], ["Ti", "1d", "1/3", "2/3", 0.5], ["I", "1f", "2/3", "1/3", 0.5], ["O", "6l", 0.3944, 0.0123, 0.6699]], "relaxed_in": "r²SCAN", "starting_structure": "a calculated one, made by putting other elements into a structure from the Materials Project or the Crystallography Open Database and relaxing it with the learned potential PET-OMat"}, "values": {"sites": {"Rb": {"Vzz_1e21_V_per_m2": -5.88, "asymmetry": 0.0, "isotope": "87Rb", "quadrupole_coupling_size_MHz": 19.0, "highest_NQR_line_MHz": 9.5}, "Ti": {"Vzz_1e21_V_per_m2": 2.0, "asymmetry": 0.0, "isotope": "49Ti", "quadrupole_coupling_size_MHz": 11.9, "highest_NQR_line_MHz": 2.56}, "I": {"Vzz_1e21_V_per_m2": 0.33, "asymmetry": 0.0, "Vzz_axis": "along c", "isotope": "127I", "quadrupole_coupling_size_MHz": 5.53, "highest_NQR_line_MHz": 1.66}, "O": {"Vzz_1e21_V_per_m2": 12.6, "asymmetry": 0.1, "isotope": "17O", "quadrupole_coupling_size_MHz": 7.81, "highest_NQR_line_MHz": 2.34}}}, "ground_state": {"method": "r²SCAN", "program": "dft", "energy_above_hull_meV_per_atom": 22, "magnetic_order": "none"}, "notes_on_the_results": {"notes": ["By Löwdin's projections, I's p orbital along the axis of Vzz holds 0.81 electrons, and the two across it 0.82 each on average. These counts move charge from anions to cations, so they compare only between sites with like neighbours, and to about 0.03 electron. In our tests an imbalance of under 0.2 electron followed the gradient poorly."]}, "run_times": {"this_property": ["r²SCAN single point with electric field gradients (9 atoms, 294 k-points): 22 s on 4 vCPUs (Intel Xeon).", "r²SCAN single point (9 atoms, 294 k-points): 25 s on 4 vCPUs (Intel Xeon).", "Together these used 3.1 vCPU-minutes."]}}